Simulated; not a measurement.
{"formula": "Sc2FeIn8", "space_group": "P4/mmm", "property": "altermagnetism and spin splitting", "method": {"name": "r²SCAN", "program": "dft", "known_error": "Its classing of a given order agreed with a second analysis for all 137 antiferromagnets in our tests, so it is as sure as the calculated order and structure."}, "notes": ["In the calculated order, spins are opposed in all of the Fe–Fe pairs at 4.51 Å and in none at 6.38 Å. The real crystal's pattern can be another.", "The remaining notes are on the crystal's structure and ground state.", "r²SCAN puts the magnetic metals Cr, Fe and Co too low in energy beside many of their compounds, so one that has been made can seem unstable, most of all where that element is among its competing phases.", "r²SCAN can give a metal moments that are too large, or that the real one lacks, and can choose the wrong order."], "values": {"is_altermagnet": false, "largest_spin_moment_within_a_sphere_μB": 2.48}, "structure": {"cell": {"a": 4.511, "c": 11.911}, "sites": [["Sc", "2g", 0, 0, 0.3125], ["Fe", "1a", 0, 0, 0], ["In", "2e", 0, 0.5, 0.5], ["In", "2h", 0.5, 0.5, 0.3108], ["In", "4i", 0, 0.5, 0.1257]], "relaxed_in": "r²SCAN", "starting_structure": "a guess, made by putting other elements into a known structure and scaling its cell"}, "ground_state": {"method": "r²SCAN", "program": "dft", "energy_above_hull_meV_per_atom": 33, "magnetic_order": "antiferromagnetic"}, "notes_on_the_results": {"notes": ["It isn't an altermagnet, since a translation takes one spin's atoms to the other's, which makes the two spins' bands the same at every k-point. None of the orders that were searched is one."]}}